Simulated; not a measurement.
{"formula": "Fe14CoNi", "space_group": "Cmmm", "property": "orbital make-up of the electronic states", "method": {"name": "r²SCAN, with Löwdin's projections of the states", "program": "our DFT code", "known_error": "In our tests on 61 crystals, our DFT code and VASP agreed within 0.05 eV on a centre and 1 point on a share nine times in ten, but another choice of orbitals often changes a share by 10 to 60% of itself, and typically moves a centre by 0.1 eV, or by 0.3 for an early metal's d and 0.7 for a metal's p."}, "notes": ["Our DFT code projects the states on free atoms' orbitals, made orthogonal by Löwdin's method, and our own script averages over energy, so counts and shares are approximate.", "A shell's centre is the mean energy of the middle 80% of its filled states, over all its element's atoms, and its marks are the means around their 10% and 90% points. Its count includes its share of the bonds, so a formally empty shell has one too.", "Energies are from the Fermi level, and states are counted down to −12 eV. A shell may have gaps between its marks, so its centre is a mean and needn't be a level. Weight in a distant band can pull a mark far out, and the centre too.", "Densities of states are of both spins, and are converged to about 5%, except beside narrow peaks and in dips. Those at the Fermi level are averaged over about 0.1 eV, so beside a steep edge they take in its tail.", "The rest of the states lies in shells that aren't named, such as most elements' outer s, or in no orbital, as between the atoms. Most metals' empty p shells aren't projected on, so their neighbours' counts and shares take in part of that weight.", "The remaining notes are on the crystal's structure and ground state.", "r²SCAN puts the magnetic metals Cr, Fe and Co too low in energy beside many of their compounds, so one that has been made can seem unstable, most of all where that element is among its competing phases.", "r²SCAN can give a metal moments that are too large, or that the real one lacks, and can choose the wrong order."], "structure": {"cell": {"a": 5.691, "b": 8.082, "c": 8.07}, "sites": [["Fe", "2a", 0, 0, 0], ["Fe", "2b", 0.5, 0, 0], ["Fe", "4e", 0.25, 0.25, 0], ["Fe", "4f", 0.25, 0.25, 0.5], ["Fe", "8n", 0, 0.2489, 0.2498], ["Fe", "8o", 0.2528, 0, 0.2517], ["Co", "2c", 0.5, 0, 0.5], ["Ni", "2d", 0, 0, 0.5]], "relaxed_in": "r²SCAN", "starting_structure": "a calculated one from the Alexandria database"}, "values": {"filled_shells": {"Fe 3d": {"electrons_per_atom": 6.8, "centre_eV": -2.44, "lower_mark_eV": -4.6, "upper_mark_eV": -0.8}, "Co 3d": {"electrons_per_atom": 7.8, "centre_eV": -2.61, "lower_mark_eV": -4.7, "upper_mark_eV": -1.2}, "Ni 3d": {"electrons_per_atom": 8.7, "centre_eV": -3.04, "lower_mark_eV": -4.7, "upper_mark_eV": -1.7}}, "states_at_the_fermi_level_per_eV_per_atom": 0.52, "mean_states_per_eV_per_atom_in_ranges_from_the_fermi_level": {"−1.5 to 0 eV": 1.28, "−0.3 to 0 eV": 0.61, "0 to 0.3 eV": 0.4, "0 to 1.5 eV": 0.57}, "shares_at_the_fermi_level_percent": {"Fe 3d": 83, "Ni 3d": 2, "Co 3d": 2, "the rest": 14}, "states_at_the_fermi_level_per_eV_per_atom_of_its_element": {"Fe 3d": 0.49, "Co 3d": 0.15, "Ni 3d": 0.15}}, "ground_state": {"method": "r²SCAN", "program": "our DFT code", "energy_above_hull_meV_per_atom": 5, "magnetic_order": "ferromagnetic"}, "notes_on_the_results": {"notes": ["Within 1.5 eV of the Fermi level the density of states, per eV and atom and averaged over about 0.1 eV, is highest (1.92) at the lower end of that range. Within 1.5 eV of the Fermi level it is lowest (0.37) at +0.80 eV."]}, "run_times": {"this_property": ["Our DFT code, r²SCAN single point with density of states (16 atoms, 320 k-points, 1,568-point k-mesh for the density of states, spin-polarised): 1.8 min on 16 vCPUs (AMD EPYC)."]}}